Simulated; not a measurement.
{"series": "Cu in place of Co at the interfaces of CoSi (B20)", "what_changes": "the other material or the faces that meet", "about": "These values are gathered from the members' own records, and the series may have further members that aren't given here. A pair of members is compared in the methods that have both. The methods disagree on it if two put it in opposite orders, each by more than any stated margin, and it's otherwise too close to tell if one is within that margin. Signs are counted likewise. A percentage is null where the mean size is within the margin. Agreement between methods doesn't show that they're right.", "quantities": [{"quantity": "segregation energy, in eV: the guest's lowest form at the interface less its lowest in the bulk, so negative where it's bound", "methods_and_checks": ["r²SCAN relaxations, from a learned potential's search, with the other methods as single points on those structures, scaled to their own lattices. They're at 0 K, with one guest in a small periodic cell. A guest is kept to its named sort of site, in the bulk too, though it may prefer another. In our tests on 6 cases at interfaces, twice the area moved the lowest segregation energy by 0.04 eV on average (8% of the mean size, and at most 0.11 eV), and the change in the work of separation by 0.07 eV on average (8% of the mean size, and at most 0.18 eV). Harder searches on other potentials found a form over 0.05 eV lower, in the bulk or at the interface, in none of 20 random cases, and on the faces in 4 of 20. None of those tests had a compound wire or SiO2. Too few measurements could be compared to pass or fail our segregation energies at interfaces. Against the only one, a loosely measured enthalpy at Al's interface with Al₂O₃, r²SCAN bound the guest too weakly, by 57% of the measured size."], "members": [{"member": "coincidence interface of B20 CoSi(001) with Ti-terminated TiN(111)", "note": "r²SCAN gives CoSi moments here that are probably that functional's error, and which have moved its values at such interfaces by up to about 30%. So the other methods are the better guide. In r²SCAN, at the interface, the cell without the guest is magnetic, which may be an artefact.", "r²SCAN": -0.56, "PBEsol": -0.59, "RPBE": -0.63}, {"member": "coincidence interface of B20 CoSi(001) with Ta-terminated WC-type TaN(0001)", "note": "r²SCAN gives CoSi moments here that are probably that functional's error, and which have moved its values at such interfaces by up to about 30%. So the other methods are the better guide. In r²SCAN, at the interface, the cell without the guest is magnetic, which may be an artefact.", "r²SCAN": -0.48, "PBEsol": -0.55, "RPBE": -0.58}, {"member": "coincidence interface of B20 CoSi(001) with O-terminated α-quartz SiO2(0001)", "note": "r²SCAN gives CoSi moments here that are probably that functional's error, and which have moved its values at such interfaces by up to about 30%. So the other methods are the better guide. In r²SCAN, PBEsol and RPBE, at the interface, the cell without the guest is magnetic, which may be an artefact. The clean interface already has Si on a site of the crystal's Co (0.2 Å from the plane) and Co on a site of the crystal's Si (1.7 Å from the plane). Sites here are named by their atoms in the clean cell. So a guest or vacancy in such an atom's place is really on the other sublattice, and its binding includes that antisite's removal, while the other element in its place restores the crystal's order.", "r²SCAN": -1.17, "PBEsol": -1.6, "RPBE": -1.47}], "agreement": {"margin": 0.05, "all methods": {"on_each_member's_sign": {"agree": 3, "disagree": 0}, "on_each_pair's_order": {"agree": 2, "disagree": 0, "too_close_to_tell": 1}}, "PBEsol against r²SCAN": {"on_each_member's_sign": {"agree": 3, "disagree": 0}, "on_each_pair's_order": {"agree": 2, "disagree": 0, "too_close_to_tell": 1}, "mean_difference": -0.177, "mean_absolute_difference_as_percent_of_the_mean_size": 24.0, "mean_absolute_difference_in_changes_between_members_as_percent_of_their_mean_size": 58.0}, "RPBE against r²SCAN": {"on_each_member's_sign": {"agree": 3, "disagree": 0}, "on_each_pair's_order": {"agree": 2, "disagree": 0, "too_close_to_tell": 1}, "mean_difference": -0.157, "mean_absolute_difference_as_percent_of_the_mean_size": 21.3, "mean_absolute_difference_in_changes_between_members_as_percent_of_their_mean_size": 33.3}}}, {"quantity": "change in the ideal work of separation, in eV for each guest, when the interface is parted into two free faces, with the guest on the face of the wire", "methods_and_checks": ["r²SCAN relaxations, from a learned potential's search, with the other methods as single points on those structures, scaled to their own lattices. They're at 0 K, with one guest in a small periodic cell. A guest is kept to its named sort of site, in the bulk too, though it may prefer another. In our tests on 6 cases at interfaces, twice the area moved the lowest segregation energy by 0.04 eV on average (8% of the mean size, and at most 0.11 eV), and the change in the work of separation by 0.07 eV on average (8% of the mean size, and at most 0.18 eV). Harder searches on other potentials found a form over 0.05 eV lower, in the bulk or at the interface, in none of 20 random cases, and on the faces in 4 of 20. None of those tests had a compound wire or SiO2. This sort missed its lab check, of the sign of a guest's effect on adhesion. With the guest in the lowest form that counted on either face, r²SCAN (in some cases r²SCAN+rVV10) had the right sign in 12 of 13 cases where it lowers a measured adhesion, and in 6 of 11 where it raises one (3 of 11 before we found values on oxides' faces unsound, and stopped counting them). With the guest kept on the wire's face those were 9 of 13 and 9 of 11. Most of the measurements are loose, and a bare face can be far more reactive than a real one."], "members": [{"member": "coincidence interface of B20 CoSi(001) with Ti-terminated TiN(111)", "note": "r²SCAN gives CoSi moments here that are probably that functional's error, and which have moved its values at such interfaces by up to about 30%. So the other methods are the better guide. In r²SCAN, at the interface, the cell without the guest is magnetic, which may be an artefact. In r²SCAN, PBEsol and RPBE, on the faces, the cell without the guest is magnetic, and the guest can change its moments. The clean CoSi parts more easily within itself, so this isn't where the joint would break, and its own atoms may also gain by staying on the other face.", "r²SCAN": -0.35, "PBEsol": -0.45, "RPBE": -0.34}, {"member": "coincidence interface of B20 CoSi(001) with Ta-terminated WC-type TaN(0001)", "note": "r²SCAN gives CoSi moments here that are probably that functional's error, and which have moved its values at such interfaces by up to about 30%. So the other methods are the better guide. In r²SCAN, at the interface, the cell without the guest is magnetic, which may be an artefact. In r²SCAN and RPBE, on the faces, the cell without the guest is magnetic, which may be an artefact. The clean CoSi parts more easily within itself, so this isn't where the joint would break, and its own atoms may also gain by staying on the other face.", "r²SCAN": -0.45, "PBEsol": -0.54, "RPBE": -0.45}, {"member": "coincidence interface of B20 CoSi(001) with O-terminated α-quartz SiO2(0001)", "note": "r²SCAN gives CoSi moments here that are probably that functional's error, and which have moved its values at such interfaces by up to about 30%. So the other methods are the better guide. In r²SCAN, PBEsol and RPBE, at the interface, the cell without the guest is magnetic, which may be an artefact. Relaxed again without the guest, the host of the form on the CoSi ends in another form, 0.30 eV below the clean parted cell in r²SCAN. The guest's energies there count from that host. If it takes that form only once the guest has gone, they're too high by as much. In r²SCAN, PBEsol and RPBE, on the faces, the cell without the guest is magnetic, and the guest can change its moments. The clean CoSi parts more easily within itself, so this isn't where the joint would break, and its own atoms may also gain by staying on the other face. So its faces are metastable, and the value of a guest that disturbs them is unsure by up to about 1.7 eV. The bare oxygen-rich face is far more reactive than a real one, and the lowest way of pairing its oxygens wasn't searched for. The clean interface already has Si on a site of the crystal's Co (0.2 Å from the plane) and Co on a site of the crystal's Si (1.7 Å from the plane). Sites here are named by their atoms in the clean cell. So a guest or vacancy in such an atom's place is really on the other sublattice, and its binding includes that antisite's removal, while the other element in its place restores the crystal's order.", "r²SCAN": -0.16, "PBEsol": -0.28, "RPBE": -0.19}], "agreement": {"margin": 0.05, "all methods": {"on_each_member's_sign": {"agree": 3, "disagree": 0}, "on_each_pair's_order": {"agree": 3, "disagree": 0}}, "PBEsol against r²SCAN": {"on_each_member's_sign": {"agree": 3, "disagree": 0}, "on_each_pair's_order": {"agree": 3, "disagree": 0}, "mean_difference": -0.103, "mean_absolute_difference_as_percent_of_the_mean_size": 32.3, "mean_absolute_difference_in_changes_between_members_as_percent_of_their_mean_size": 10.3}, "RPBE against r²SCAN": {"on_each_member's_sign": {"agree": 3, "disagree": 0}, "on_each_pair's_order": {"agree": 3, "disagree": 0}, "mean_difference": -0.00667, "mean_absolute_difference_as_percent_of_the_mean_size": 4.2, "mean_absolute_difference_in_changes_between_members_as_percent_of_their_mean_size": 13.8}}}, {"quantity": "change in the ideal work of separation, in eV for each guest, when the interface is parted into two free faces, with the guest on the face of the other material", "methods_and_checks": ["r²SCAN relaxations, from a learned potential's search, with the other methods as single points on those structures, scaled to their own lattices. They're at 0 K, with one guest in a small periodic cell. A guest is kept to its named sort of site, in the bulk too, though it may prefer another. In our tests on 6 cases at interfaces, twice the area moved the lowest segregation energy by 0.04 eV on average (8% of the mean size, and at most 0.11 eV), and the change in the work of separation by 0.07 eV on average (8% of the mean size, and at most 0.18 eV). Harder searches on other potentials found a form over 0.05 eV lower, in the bulk or at the interface, in none of 20 random cases, and on the faces in 4 of 20. None of those tests had a compound wire or SiO2. This sort missed its lab check, of the sign of a guest's effect on adhesion. With the guest in the lowest form that counted on either face, r²SCAN (in some cases r²SCAN+rVV10) had the right sign in 12 of 13 cases where it lowers a measured adhesion, and in 6 of 11 where it raises one (3 of 11 before we found values on oxides' faces unsound, and stopped counting them). With the guest kept on the wire's face those were 9 of 13 and 9 of 11. Most of the measurements are loose, and a bare face can be far more reactive than a real one."], "members": [{"member": "coincidence interface of B20 CoSi(001) with Ti-terminated TiN(111)", "note": "r²SCAN gives CoSi moments here that are probably that functional's error, and which have moved its values at such interfaces by up to about 30%. So the other methods are the better guide. In r²SCAN, at the interface, the cell without the guest is magnetic, which may be an artefact. In r²SCAN, PBEsol and RPBE, on the faces, the cell without the guest is magnetic, and the guest can change its moments. The clean CoSi parts more easily within itself, so this isn't where the joint would break, and its own atoms may also gain by staying on the other face.", "r²SCAN": 0.54, "PBEsol": 0.35, "RPBE": 0.12}, {"member": "coincidence interface of B20 CoSi(001) with Ta-terminated WC-type TaN(0001)", "note": "r²SCAN gives CoSi moments here that are probably that functional's error, and which have moved its values at such interfaces by up to about 30%. So the other methods are the better guide. In r²SCAN, at the interface, the cell without the guest is magnetic, which may be an artefact. In r²SCAN and RPBE, on the faces, the cell without the guest is magnetic, which may be an artefact. The clean CoSi parts more easily within itself, so this isn't where the joint would break, and its own atoms may also gain by staying on the other face.", "r²SCAN": 0.09, "PBEsol": -0.01, "RPBE": -0.26}], "agreement": {"margin": 0.05, "all methods": {"on_each_member's_sign": {"agree": 1, "disagree": 1}, "on_each_pair's_order": {"agree": 1, "disagree": 0}}, "PBEsol against r²SCAN": {"on_each_member's_sign": {"agree": 1, "disagree": 0, "too_close_to_tell": 1}, "on_each_pair's_order": {"agree": 1, "disagree": 0}, "mean_difference": -0.145, "mean_absolute_difference_as_percent_of_the_mean_size": 46.0, "mean_absolute_difference_in_changes_between_members_as_percent_of_their_mean_size": 20.0}, "RPBE against r²SCAN": {"on_each_member's_sign": {"agree": 1, "disagree": 1}, "on_each_pair's_order": {"agree": 1, "disagree": 0}, "mean_difference": -0.385, "mean_absolute_difference_as_percent_of_the_mean_size": 122.2, "mean_absolute_difference_in_changes_between_members_as_percent_of_their_mean_size": 15.6}}}]}